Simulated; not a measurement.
{"material": "CuAu(101) on SiO₂(101) (α-cristobalite structure)", "family": "metal films on oxides and halides", "design": {"metal": "CuAu(101)", "substrate": "cristobalite-SiO2(101)"}, "interface": "CuAu(101) on SiO₂(101) (α-cristobalite structure)", "metal_structure": "L1₀", "model": "A clean film on a clean face, at 0 K. It is strained to a common cell with at least six of its atoms to a layer, and never to a smaller one or a multiple of that, even where the two lattices match, so it usually meets the face at many different sites. The work of adhesion is the work to part them, or twice the metal's surface energy if that is less. The contact angle follows from it by the Young–Dupré equation.", "method": "r²SCAN+rVV10 with PAW, in the DFT code. The learned potential PET-MAD searched for the face's reconstruction and the film's placing, and DFT relaxed the lowest that it found, with the ceramic's lower half held and the film's outer layers rigid. There is no dipole correction. The search had left different reconstructions on the slab's top and its underside, and the film was laid on each. The first is the top's, and the second is the underside's, copied to the top. The work is counted from the more stable interface, which is the second, to the lower of the two bare slabs and of the two free films. The structures, the distances and the work before the sides relax are that interface's. The ceramic's surface energy is that of a slab with the lower of those two reconstructions on both sides, by r²SCAN+rVV10, with its own PAW datasets and a smooth cutoff centred on 540 eV. Each material's crystal, the ceramic's surface energy and the metal's were calculated once beforehand, and aren't among this design's timed runs. The crystals are from the DFT code, and a surface energy whose method isn't given above is from the DFT code.", "check_against_measurements": {"summary": "The work of adhesion was compared with published wetting, mostly read at second hand (Harding 1970, Ogino 1973, Li 1992, Gladkikh 2015, and others). Nearly all is of liquid drops, whose works were divided by 0.78, the median ratio of the liquids' measured tensions to the calculated surface energies. On 46 pairs, changes were 0.73 J/m² off, against 0.84 for predicting none, but changes of substrate alone were no better than predicting none, and Fe, Co and Ni on silica came out about 1 J/m² too low. So the least change is supported only for a change of metal. A single contact angle, fitted to all pairs, does better, at 0.60. Pairs that reacted in the laboratory were left out, though some are allowed here, such as Ti on MgO. The angle was not scored, and the height and the barrier are unchecked. Three pairs that were found later, on Y₂O₃ and BaTiO₃, were missed by 0.4 to 0.6 J/m², and leave those figures nearly as they are. Only 16 of the listed crystals were compared, so the rest are unchecked, as are films of Sb, Bi and compounds.", "properties": {"work of adhesion": {"bar": "missed, with an error in a change of 0.73 J/m² where at most 0.45 was allowed, and 73% of signs right where 80% were needed", "least_change_taken_as_resolved": "0.8 J/m²"}}, "failed": {"a work of adhesion's change between two substrates": "an error in a change of 0.68 J/m², against a bar of 0.45 and 0.60 for predicting no change"}}, "warnings": ["The film is perfectly ordered, and none of its elements is let gather at a face. Its contact angle is only formal."], "caution": "Some of these results are doubtful; see the notes after them.", "work_of_adhesion_J_per_m2": null, "work_to_part_J_per_m2": null, "work_to_part_before_sides_relax_J_per_m2": null, "work_to_part_by_PET_MAD_J_per_m2": null, "given_back_as_sides_relax_J_per_m2": null, "contact_angle_degrees": null, "metal_surface_energy_J_per_m2": 1.41, "ceramic_surface_energy_mean_of_both_faces_J_per_m2": 0.78, "first_layer_above_highest_ceramic_atom_angstrom": null, "first_layer_to_nearest_ceramic_atom": null, "in_the_top_angstrom_of_a_cell_of_the_bare_face": "1 O, for the reconstruction under the film", "area_angstrom2": 81.6, "film_principal_strains": [0.0664, -0.0114], "angle_as_laid_between_film_shortest_in_plane_bond_and_face_shortest_repeat_degrees": 29.6, "k_mesh": [3, 3, 1], "electron_barrier_with_HSE06_edges_eV": null, "ceramic_HSE06_gap_on_its_mesh_eV": 7.63, "barrier_range_over_the_middle_atoms_eV": null, "barrier_definition": "The bulk's HSE06 conduction edge, lined up on the electrostatic potential at the slab's middle atoms, less the slab's r²SCAN+rVV10 Fermi level. The range is the span of those atoms' line-ups. That span is between single sites of a thin, relaxed slab, and isn't the mean's error. In 173 test designs the innermost atoms alone moved the mean by at most about 0.25 eV.", "crystals": ["SiO₂ is indexed in P41212, with a = 4.897 Å, c = 6.746 Å, as DFT relaxed it. It started from the Crystallography Open Database's entry 9009686, which PET-MAD relaxed first.", "CuAu is indexed in P4/mmm, with a = 2.845 Å, c = 3.533 Å, as DFT relaxed it. It started from the Crystallography Open Database's entry 9004223, which PET-MAD relaxed first."], "structure_relaxed_by_PET_MAD": {"cell_angstrom": [[-8.336, 4.897, 0.0], [-8.336, -4.897, 0.0], [0.0, 0.0, 35.464]], "elements": ["O", "O", "O", "O", "Si", "Si", "O", "O", "Si", "Si", "O", "O", "O", "O", "Si", "Si", "O", "O", "Si", "Si", "O", "O", "O", "O", "O", "O", "O", "O", "Si", "Si", "O", "O", "Si", "Si", "O", "O", "O", "O", "Si", "Si", "O", "O", "Si", "Si", "O", "O", "O", "O", "O", "O", "O", "O", "Si", "Si", "O", "O", "Si", "Si", "O", "O", "O", "O", "Si", "Si", "O", "O", "Si", "Si", "O", "O", "O", "O", "O", "O", "O", "O", "Si", "Si", "O", "O", "Si", "Si", "O", "O", "O", "O", "Si", "Si", "O", "O", "Si", "Si", "O", "O", "O", "O", "Cu", "Cu", "Cu", "Cu", "Cu", "Cu", "Au", "Au", "Au", "Au", "Au", "Au", "Cu", "Cu", "Cu", "Cu", "Cu", "Cu", "Au", "Au", "Au", "Au", "Au", "Au", "Cu", "Cu", "Cu", "Cu", "Cu", "Cu", "Au", "Au", "Au", "Au", "Au", "Au", "Cu", "Cu", "Cu", "Cu", "Cu", "Cu", "Au", "Au", "Au", "Au", "Au", "Au"], "positions_angstrom": [[-5.527, 2.805, 5.5], [-5.527, -2.092, 5.5], [-7.74, -3.398, 6.55], [-7.74, 1.498, 6.55], [-8.752, -3.938, 7.697], [-8.752, 0.959, 7.697], [-9.18, -0.573, 7.425], [-9.18, 4.324, 7.425], [-13.265, -1.136, 6.72], [-4.929, -1.136, 6.72], [-5.401, 0.38, 6.678], [-13.737, 0.38, 6.678], [-5.673, 2.808, 7.857], [-5.673, -2.089, 7.857], [-6.161, 1.785, 6.639], [-6.161, -3.112, 6.639], [-10.084, -3.034, 7.692], [-10.084, 1.863, 7.692], [-10.458, -1.474, 7.845], [-10.458, 3.423, 7.845], [-11.669, -1.141, 6.838], [-3.333, -1.141, 6.838], [-7.99, 1.087, 9.103], [-7.99, -3.81, 9.103], [-10.878, -1.165, 9.364], [-2.543, -1.165, 9.364], [-5.753, 1.016, 10.438], [-14.089, 1.016, 10.438], [-7.338, 0.741, 10.53], [-7.338, -4.156, 10.53], [-7.6, 4.087, 10.88], [-7.6, -0.81, 10.88], [-11.242, -1.03, 10.928], [-2.906, -1.03, 10.928], [-3.278, 0.513, 11.217], [-11.613, 0.513, 11.217], [-12.52, -1.937, 11.312], [-4.184, -1.937, 11.312], [-4.594, 1.408, 11.488], [-12.93, 1.408, 11.488], [-8.035, 1.65, 11.67], [-8.035, -3.246, 11.67], [-8.396, -1.706, 11.965], [-8.396, 3.191, 11.965], [-9.984, -1.459, 11.833], [-9.984, 3.438, 11.833], [-5.145, 1.144, 12.991], [-13.447, 1.158, 13.005], [-7.971, 3.578, 13.475], [-7.956, -1.317, 13.47], [-3.049, 1.088, 14.564], [-11.414, 1.004, 14.705], [-4.632, 0.79, 14.47], [-12.997, 0.782, 14.498], [-13.348, -0.766, 14.799], [-4.909, -0.763, 14.821], [-8.458, -1.014, 14.969], [-8.499, 3.858, 14.969], [-8.892, -4.384, 15.172], [-8.878, 0.534, 15.152], [-9.743, -1.914, 15.361], [-9.805, 2.976, 15.335], [-10.158, -3.46, 15.54], [-10.146, 1.422, 15.595], [-5.435, 1.667, 15.57], [-13.8, 1.683, 15.575], [-5.726, 3.213, 15.913], [-5.675, -1.657, 15.926], [-7.308, 3.482, 15.994], [-7.245, -1.331, 15.983], [-2.28, 1.226, 17.078], [-10.446, 1.242, 17.184], [-13.461, -1.339, 17.374], [-5.056, -1.349, 17.389], [-9.781, -3.496, 19.579], [-9.776, 1.207, 19.763], [-2.665, 0.978, 18.606], [-10.952, 0.936, 18.672], [-11.375, -0.609, 18.834], [-2.99, -0.58, 18.866], [-15.325, -0.755, 19.723], [-6.912, -0.782, 19.99], [-7.528, 0.096, 18.736], [-15.742, 0.426, 18.634], [-7.677, 2.71, 19.508], [-7.65, -2.186, 20.22], [-8.18, 1.219, 19.75], [-8.213, -3.629, 19.812], [-3.958, 1.856, 19.037], [-12.213, 1.867, 19.067], [-12.707, -1.504, 18.775], [-4.309, -1.501, 18.793], [-13.748, -0.988, 19.926], [-5.332, -1.011, 19.966], [-7.465, 0.402, 21.059], [-16.1, 0.105, 20.921], [-12.978, 0.483, 23.434], [-17.262, 2.945, 23.448], [-18.59, 0.534, 23.46], [-14.387, -1.934, 23.441], [-19.923, -1.945, 23.424], [-24.107, 0.491, 23.233], [-15.671, 0.44, 23.429], [-19.923, 2.911, 23.297], [-21.235, 0.437, 23.319], [-17.126, -2.0, 23.367], [-22.588, -2.026, 23.359], [-18.542, -4.44, 23.314], [-14.557, 1.419, 25.563], [-18.723, 3.859, 25.526], [-20.122, 1.418, 25.538], [-15.941, -1.052, 25.561], [-21.506, -1.022, 25.552], [-17.328, -3.506, 25.524], [-13.138, -1.058, 25.586], [-17.317, 1.416, 25.58], [-18.707, -1.038, 25.583], [-22.901, 1.391, 25.522], [-20.092, -3.489, 25.583], [-24.277, -1.014, 25.51], [-11.994, -0.082, 27.748], [-16.162, 2.366, 27.748], [-17.551, -0.082, 27.748], [-21.719, 2.366, 27.748], [-18.94, -2.531, 27.748], [-23.108, -0.082, 27.748], [-14.772, -0.083, 27.748], [-18.94, 2.366, 27.748], [-20.33, -0.083, 27.748], [-16.162, -2.531, 27.748], [-21.719, -2.531, 27.748], [-25.887, -0.083, 27.748], [-13.634, 0.881, 29.964], [-17.802, 3.329, 29.964], [-19.191, 0.881, 29.964], [-15.023, -1.568, 29.964], [-20.58, -1.568, 29.964], [-24.748, 0.881, 29.964], [-20.58, 3.329, 29.964], [-16.412, 0.881, 29.964], [-17.802, -1.568, 29.964], [-21.969, 0.881, 29.964], [-19.191, -4.016, 29.964], [-23.359, -1.568, 29.964]]}, "structure_relaxed_by_DFT": {"cell_angstrom": [[-8.336, 4.897, 0.0], [-8.336, -4.897, 0.0], [0.0, 0.0, 35.464]], "elements": ["O", "O", "O", "O", "Si", "Si", "O", "O", "Si", "Si", "O", "O", "O", "O", "Si", "Si", "O", "O", "Si", "Si", "O", "O", "O", "O", "O", "O", "O", "O", "Si", "Si", "O", "O", "Si", "Si", "O", "O", "O", "O", "Si", "Si", "O", "O", "Si", "Si", "O", "O", "O", "O", "O", "O", "O", "O", "Si", "Si", "O", "O", "Si", "Si", "O", "O", "O", "O", "Si", "Si", "O", "O", "Si", "Si", "O", "O", "O", "O", "O", "O", "O", "O", "Si", "Si", "O", "O", "Si", "Si", "O", "O", "O", "O", "Si", "Si", "O", "O", "Si", "Si", "O", "O", "O", "O", "Cu", "Cu", "Cu", "Cu", "Cu", "Cu", "Au", "Au", "Au", "Au", "Au", "Au", "Cu", "Cu", "Cu", "Cu", "Cu", "Cu", "Au", "Au", "Au", "Au", "Au", "Au", "Cu", "Cu", "Cu", "Cu", "Cu", "Cu", "Au", "Au", "Au", "Au", "Au", "Au", "Cu", "Cu", "Cu", "Cu", "Cu", "Cu", "Au", "Au", "Au", "Au", "Au", "Au"], "positions_angstrom": [[-5.527, 2.805, 5.5], [-5.527, -2.092, 5.5], [-7.74, -3.398, 6.55], [-7.74, 1.498, 6.55], [-8.752, -3.938, 7.697], [-8.752, 0.959, 7.697], [-9.18, -0.573, 7.425], [-9.18, 4.324, 7.425], [-13.265, -1.136, 6.72], [-4.929, -1.136, 6.72], [-5.401, 0.38, 6.678], [-13.737, 0.38, 6.678], [-5.673, 2.808, 7.857], [-5.673, -2.089, 7.857], [-6.161, 1.785, 6.639], [-6.161, -3.112, 6.639], [-10.084, -3.034, 7.692], [-10.084, 1.863, 7.692], [-10.458, -1.474, 7.845], [-10.458, 3.423, 7.845], [-11.669, -1.141, 6.838], [-3.333, -1.141, 6.838], [-7.99, 1.087, 9.103], [-7.99, -3.81, 9.103], [-10.878, -1.165, 9.364], [-2.543, -1.165, 9.364], [-5.753, 1.016, 10.438], [-14.089, 1.016, 10.438], [-7.338, 0.741, 10.53], [-7.338, -4.156, 10.53], [-7.6, 4.087, 10.88], [-7.6, -0.81, 10.88], [-11.242, -1.03, 10.928], [-2.906, -1.03, 10.928], [-3.278, 0.513, 11.217], [-11.613, 0.513, 11.217], [-12.52, -1.937, 11.312], [-4.184, -1.937, 11.312], [-4.594, 1.408, 11.488], [-12.93, 1.408, 11.488], [-8.035, 1.65, 11.67], [-8.035, -3.246, 11.67], [-8.396, -1.706, 11.965], [-8.396, 3.191, 11.965], [-9.984, -1.459, 11.833], [-9.984, 3.438, 11.833], [-5.158, 1.145, 12.981], [-13.462, 1.154, 12.994], [-7.962, 3.578, 13.467], [-7.954, -1.32, 13.465], [-3.05, 1.067, 14.525], [-11.389, 0.994, 14.625], [-4.638, 0.779, 14.462], [-12.98, 0.767, 14.482], [-13.333, -0.782, 14.77], [-4.936, -0.776, 14.78], [-8.459, -1.035, 14.974], [-8.49, 3.851, 14.97], [-8.897, -4.393, 15.157], [-8.87, 0.515, 15.155], [-9.755, -1.93, 15.339], [-9.791, 2.957, 15.318], [-10.172, -3.477, 15.528], [-10.15, 1.404, 15.571], [-5.426, 1.66, 15.565], [-13.762, 1.668, 15.57], [-5.704, 3.212, 15.91], [-5.665, -1.672, 15.917], [-7.29, 3.482, 15.98], [-7.246, -1.381, 15.974], [-2.322, 1.202, 17.045], [-10.516, 1.218, 17.13], [-13.415, -1.326, 17.346], [-5.024, -1.333, 17.35], [-9.773, -3.478, 19.518], [-9.765, 1.275, 19.677], [-2.675, 0.971, 18.597], [-10.966, 0.94, 18.654], [-11.354, -0.614, 18.823], [-2.985, -0.59, 18.847], [-15.325, -0.727, 19.688], [-6.93, -0.746, 19.959], [-7.537, 0.112, 18.674], [-15.723, 0.463, 18.591], [-7.649, 2.735, 19.398], [-7.661, -2.156, 20.16], [-8.166, 1.252, 19.694], [-8.206, -3.608, 19.78], [-3.969, 1.852, 19.01], [-12.241, 1.859, 19.03], [-12.698, -1.498, 18.777], [-4.316, -1.499, 18.783], [-13.746, -0.961, 19.894], [-5.35, -0.986, 19.915], [-7.474, 0.448, 20.996], [-16.116, 0.116, 20.872], [-13.033, 0.519, 23.411], [-17.293, 2.987, 23.437], [-18.644, 0.556, 23.435], [-14.441, -1.915, 23.431], [-19.988, -1.922, 23.405], [-24.166, 0.526, 23.301], [-15.715, 0.462, 23.418], [-19.951, 2.922, 23.304], [-21.292, 0.456, 23.32], [-17.151, -1.991, 23.355], [-22.656, -1.996, 23.345], [-18.569, -4.424, 23.316], [-14.562, 1.426, 25.539], [-18.742, 3.868, 25.51], [-20.136, 1.428, 25.518], [-15.958, -1.052, 25.535], [-21.512, -1.019, 25.526], [-17.34, -3.508, 25.505], [-13.15, -1.047, 25.54], [-17.331, 1.413, 25.539], [-18.716, -1.038, 25.535], [-22.898, 1.395, 25.507], [-20.102, -3.484, 25.54], [-24.279, -1.027, 25.498], [-11.96, -0.108, 27.684], [-16.128, 2.341, 27.684], [-17.518, -0.108, 27.684], [-21.685, 2.341, 27.684], [-18.907, -2.556, 27.684], [-23.075, -0.108, 27.684], [-14.739, -0.108, 27.684], [-18.907, 2.341, 27.684], [-20.296, -0.108, 27.684], [-16.128, -2.556, 27.684], [-21.685, -2.556, 27.684], [-25.853, -0.108, 27.684], [-13.6, 0.856, 29.9], [-17.768, 3.304, 29.9], [-19.157, 0.856, 29.9], [-14.989, -1.593, 29.9], [-20.547, -1.593, 29.9], [-24.714, 0.856, 29.9], [-20.547, 3.304, 29.9], [-16.379, 0.856, 29.9], [-17.768, -1.593, 29.9], [-21.936, 0.856, 29.9], [-19.157, -4.041, 29.9], [-23.325, -1.593, 29.9]]}, "notes_on_the_results": {"warnings": ["The face's reconstructions come from short searches, so the film or the bare face may prefer yet another."], "why_null": "Values of work_of_adhesion_J_per_m2, work_to_part_J_per_m2, work_to_part_before_sides_relax_J_per_m2, work_to_part_by_PET_MAD_J_per_m2, given_back_as_sides_relax_J_per_m2, contact_angle_degrees, first_layer_above_highest_ceramic_atom_angstrom, first_layer_to_nearest_ceramic_atom, electron_barrier_with_HSE06_edges_eV and barrier_range_over_the_middle_atoms_eV that aren't known to be sound are left out."}, "run_times": ["search of a film's placings with PET-MAD (144 atoms): 133 s on 16 vCPUs (AMD EPYC).", "r²SCAN+rVV10 relaxation of a slab, 5 runs (48 to 144 atoms): 97 to 334 s each on 16 vCPUs (AMD EPYC, Intel Xeon).", "r²SCAN+rVV10 single point of a bare slab, 2 runs (96 atoms): 72 to 83 s each on 16 vCPUs (Intel Xeon).", "r²SCAN+rVV10 single point of a bare film in the DFT code, 2 runs (48 atoms): 72 to 131 s each on 16 vCPUs (Intel Xeon).", "r²SCAN+rVV10 single point of a joined cell, 2 runs (144 atoms): 110 to 271 s each on 16 vCPUs (Intel Xeon).", "r²SCAN+rVV10 single point of a crystal (12 atoms): 40 s on 16 vCPUs (Intel Xeon).", "HSE06 single point of a crystal (12 atoms): 16 s on 16 vCPUs (Intel Xeon).", "search of a film's placings with PET-MAD (144 atoms): 96 s on 16 vCPUs (Intel Xeon).", "r²SCAN+rVV10 relaxation of a joined cell (144 atoms): 850 s on 16 vCPUs (Intel Xeon).", "r²SCAN+rVV10 relaxation of a bare slab, 2 runs (96 atoms): 182 to 207 s each on 16 vCPUs (Intel Xeon).", "r²SCAN+rVV10 relaxation of a bare film in the DFT code, 2 runs (48 atoms): 121 to 251 s each on 16 vCPUs (AMD EPYC, Intel Xeon)."]}